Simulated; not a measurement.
{"series": "adsorption of a growth species, as the face changes (reaction: InCl(g) → InCl*; crystal: InAs; cover: none)", "what_changes": "the face", "about": "These values are gathered from the members' own records, and the series may have further members that aren't given here. A pair of members is compared in the methods that have both. The methods disagree on it if two put it in opposite orders, each by more than any stated margin, and it's otherwise too close to tell if one is within that margin. Signs are counted likewise. A percentage is null where the mean size is within the margin. Agreement between methods doesn't show that they're right.", "quantities": [{"quantity": "the adsorption energy, in eV", "methods_and_checks": ["Plane-wave PAW DFT on slabs in the DFT code, with no zero-point terms. A learned potential proposed the structures, r²SCAN+rVV10 converged them, and any other method is a single point on those. This sort of step hasn't been checked against measurements. Where 17 of our saddles' energies from the gas were set against experiments, mostly for small molecules on silicon and metals, r²SCAN+rVV10 was off by 0.38 eV on average (70% of their mean size), and too low in 16. On the same structures the error was 0.30 eV (55%) in rev-vdW-DF2, 0.28 eV (51%) in RPBE. RPBE has no dispersion term, so can put a state that dispersion binds, as it does a large adsorbed molecule, far too high. The methods' agreement is therefore also counted without it."], "members": [{"member": "(001)-β2(2×4)", "note": "Its own record lists a doubt. It opens a bond of the surface's as it binds.", "r²SCAN+rVV10": -2.33, "HSE06-D3(BJ)": -2.5, "rev-vdW-DF2": -1.69, "RPBE": -0.96}, {"member": "(110)", "r²SCAN+rVV10": -1.58, "HSE06-D3(BJ)": -1.68, "rev-vdW-DF2": -1.26, "RPBE": -0.53, "ωB97M-V": -1.43}, {"member": "(111)B-2×2", "r²SCAN+rVV10": -0.84, "HSE06-D3(BJ)": -1.07, "rev-vdW-DF2": -0.69, "RPBE": 0.07, "ωB97M-V": -0.8}], "agreement": {"margin": 0.03, "all methods but RPBE": {"on_each_member's_sign": {"agree": 3, "disagree": 0}, "on_each_pair's_order": {"agree": 3, "disagree": 0}}, "all methods": {"on_each_member's_sign": {"agree": 2, "disagree": 1}, "on_each_pair's_order": {"agree": 3, "disagree": 0}}, "HSE06-D3(BJ) against r²SCAN+rVV10": {"on_each_member's_sign": {"agree": 3, "disagree": 0}, "on_each_pair's_order": {"agree": 3, "disagree": 0}, "mean_difference": -0.167, "mean_absolute_difference_as_percent_of_the_mean_size": 10.5, "mean_absolute_difference_in_changes_between_members_as_percent_of_their_mean_size": 8.7}, "rev-vdW-DF2 against r²SCAN+rVV10": {"on_each_member's_sign": {"agree": 3, "disagree": 0}, "on_each_pair's_order": {"agree": 3, "disagree": 0}, "mean_difference": 0.37, "mean_absolute_difference_as_percent_of_the_mean_size": 23.4, "mean_absolute_difference_in_changes_between_members_as_percent_of_their_mean_size": 32.9}, "ωB97M-V against r²SCAN+rVV10": {"on_each_member's_sign": {"agree": 2, "disagree": 0}, "on_each_pair's_order": {"agree": 1, "disagree": 0}, "mean_difference": 0.095, "mean_absolute_difference_as_percent_of_the_mean_size": 7.9, "mean_absolute_difference_in_changes_between_members_as_percent_of_their_mean_size": 14.9}, "RPBE against r²SCAN+rVV10": {"on_each_member's_sign": {"agree": 2, "disagree": 1}, "on_each_pair's_order": {"agree": 3, "disagree": 0}, "mean_difference": 1.11, "mean_absolute_difference_as_percent_of_the_mean_size": 70.1, "mean_absolute_difference_in_changes_between_members_as_percent_of_their_mean_size": 30.9}}}]}